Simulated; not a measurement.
{"formula": "LiMg4Os2H13", "space_group": "P6_3/mmc", "property": "point defect", "of": {"defect": "interstitial Li"}, "method": {"name": "HSE06 supercell at one k-point, with the atoms held where r²SCAN left them after a search in PBEsol, and corrected for its size", "program": "VASP 6.6.1, with our DFT code for the band gap and the permittivities, and pydefect 0.10.1 for the correction"}, "notes": ["Charges from +1 to −1 were calculated, in a supercell of 160 atoms whose images lie 9.4 Å apart. There, at one mean-value k-point, away from Γ, VASP relaxed seven defect structures with PBEsol, and then, with r²SCAN, the best at each charge that the defect held. A relaxation stops, often at its first step in the second functional, once it is predicted to gain under 4 meV more in the first or 8 meV in the second, and that gain is counted. One that runs out of steps may have up to 50 meV left. The size correction (after Kumagai and Oba) uses a static permittivity of 8.5 to 18.9 by axis.", "Only its likeliest places were calculated, so a lower one may have been missed. Only the nearest neighbours are listed, so longer bonds may be left out.", "In such a compound of Os, HSE06's gap may be too wide as well as too narrow, and the levels' depths err with it.", "The remaining notes are on the crystal's structure and ground state.", "The gap in r²SCAN is typically 20 to 30% too narrow, by our tests.", "With spin–orbit coupling a gap in r²SCAN is usually too narrow, so it needn't be nearer the real one than the gap without."], "caution": "Some of these results are doubtful; see the notes after them.", "values": {"host_band_gap_eV": 4.59, "stable_charges": [1, 0], "further_charges_may_be_stable": true, "transition_levels": [{"charges": "+1/0", "above_valence_band_eV": 4.09, "below_conduction_band_eV": 0.5}]}, "structure": {"cell": {"a": 4.696, "c": 18.359}, "sites": [["Li", "2c", "1/3", "2/3", 0.25], ["Mg", "4e", 0, 0, 0.1493], ["Mg", "4f", "1/3", "2/3", 0.5525], ["Os", "4f", "1/3", "2/3", 0.1046], ["H", "2b", 0, 0, 0.25], ["H", "12k", 0.1648, 0.3296, 0.0514], ["H", "12k", 0.4992, 0.9984, 0.1604]], "relaxed_in": "r²SCAN", "starting_structure": "a calculated one from the Materials Project"}, "ground_state": {"method": "r²SCAN", "program": "our DFT code", "energy_above_hull_meV_per_atom": 0, "magnetic_order": "none"}, "notes_on_the_results": {"notes": ["VASP then ran HSE06 on three of the defect's structures and on the perfect cell, with the atoms held. Those are the states that were stable in r²SCAN or might become so, and the hybrid hasn't tested any other charge. The valence-band top is the perfect cell's highest level, moved by r²SCAN's step from its k-point to the true top, and the gap of 4.6 eV is HSE06's by our DFT code. These values leave out spin–orbit coupling, which narrows the ground state's gap by 0.13 eV.", "The study in r²SCAN has these doubts. A charge more negative than 0 would be unusual for this defect, and isn't counted. Whether a charge more negative than 0 is stable isn't known, since that turns on an energy that this method can't give. The hybrid ran only on its structures, so a level beside a charge of −1 isn't settled here either.", "As the Fermi level rises through the gap, the defect's charge seems to go from +1 to 0, then −1. (+1/0) lies 4.09 eV above the valence-band top and 0.50 eV below the conduction-band bottom. (0/−1) isn't settled, and came out 4.34 eV above the valence-band top and 0.25 eV below the conduction-band bottom.", "Counting from the valence-band top, the study from r²SCAN's energies, in the same gap, has (+1/0) at 4.11 eV; (0/−1) at 4.32 eV. Not all of that study's levels are settled.", "At a charge of +1, it has 6 H at 1.93 to 2.30 Å. At a charge of 0, with one unpaired electron and 66% of the atoms' spin on one Li and four Os, it has 4 H at 1.85 to 2.07 Å. At a charge of −1, it has 4 H at 1.85 to 2.04 Å.", "At a charge of −1 the defect has more electrons than its kind usually holds. The extra electrons may be trapped on the host's atoms beside it, and no run shows whether they would be lower if trapped far away."], "on_the_method": {"known_error": "This sort of defect wasn't checked systematically, but donors' levels deeper than 0.1 eV were 0.3 eV from measured ones on average, and anion vacancies' 0.5 eV."}}, "run_times": {"this_property": ["Our DFT code, HSE06 single point with band energies (40 atoms, 16 k-points, bands at 1 k-point): 35 s on 16 vCPUs (AMD EPYC).", "Our DFT code, r²SCAN single point with band energies (40 atoms, 72 k-points, bands at 4 k-points): 14 s on 4 vCPUs (AMD EPYC).", "Our DFT code, r²SCAN DFPT Γ-point phonons, permittivity and Born charges with their ground state (40 atoms, 50 k-points, further k-points of its own for the field's response): 68 s on 16 vCPUs (AMD EPYC).", "pydefect, finite-size charge corrections, 10 runs: 2 to 4 s each on 4 vCPUs (AMD EPYC), summing to 31 s.", "Its runs, timed or not, include those on the perfect crystal, and the semilocal search for the defect's structures."]}}